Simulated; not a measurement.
{"formula": "Sr2Cu3O4I2", "space_group": "I4/mmm", "property": "relaxed structure and formation energy", "method": {"name": "r²SCAN", "program": "dft", "known_error": "On oxides and halides in our tests, it missed measured formation enthalpies by 0.07 eV per atom and volumes by 1% on average. Its competing phases and elements may have used any of our builds. Put on one zero, their energies agreed within 0.13 meV per atom in nine of ten, but about one magnetic run in fifty ended in another state."}, "notes": ["A learned potential took the relaxation's first steps, and DFT finished it. No distortion of lower symmetry was looked for, except any that an order of spins or orbitals brings, so the crystal may be unstable against one.", "The values with spin–orbit coupling rest on a further run, with no atom moved and the spins started along c. All the others leave it out.", "The hull is built from a list of measured and predicted phases of these elements, in the same method. Most of those were relaxed by a learned potential and then loosely by DFT, which in a few left the potential's cell as it was.", "In our tests the cohesive energies of 22 transition metals missed by 0.4 eV per atom on average, and a compound carries its elements' errors in proportion.", "A label such as Cu1 counts that element's sites, in the structure's order.", "r²SCAN can choose the wrong magnetic order, or give one to a crystal that really has none."], "caution": "Some of these results are doubtful; see the notes after them.", "structure": {"cell": {"a": 5.526, "c": 14.492}, "sites": [["Sr", "4e", 0, 0, 0.381], ["Cu", "2a", 0, 0, 0], ["Cu", "4c", 0, 0.5, 0], ["O", "8h", 0.2498, 0.2498, 0], ["I", "4d", 0, 0.5, 0.25]], "relaxed_in": "r²SCAN", "before_relaxation": {"source": "a guess, made by putting other elements into a known structure and scaling its cell", "space_group": "I4/mmm", "cell": {"a": 5.689, "c": 13.791}, "sites": [["Sr", "4e", 0, 0, 0.369], ["Cu", "2a", 0, 0, 0], ["Cu", "4c", 0, 0.5, 0], ["O", "8h", 0.25, 0.25, 0], ["I", "4d", 0, 0.5, 0.25]]}}, "values": {"formation_energy_eV_per_atom": -1.516, "energy_above_hull_meV_per_atom": 18, "cohesive_energy_eV_per_atom": 4.17, "band_gap_eV": 0.06, "gap_is_direct": false, "least_direct_gap_eV": 0.91, "density_g_per_cm3": 5.13, "volume_Å3_per_atom": 20.12, "magnetic_order": "ferrimagnetic", "kind_of_order_is_decided_in_this_method": false, "net_moment_μB_per_formula_unit": 1.0, "formation_energy_with_spin_orbit_eV_per_atom": -1.511, "band_gap_with_spin_orbit_eV": 0.06, "dimensions_of_bonding": 3, "is_polar": false, "nearest_neighbours_Å": {"Cu–O": 1.95, "Sr–O": 2.61, "Sr–I": 3.35}, "neighbours": {"Sr": "4 O at 2.61 Å, 4 Cu at 3.26 Å and 4 I at 3.35 Å [distorted SrO₄I₄ square antiprism]", "Cu1": "4 O at 1.95 Å [CuO₄ square]", "Cu2": "4 O at 1.95 Å [CuO₄ square]", "O": "3 Cu at 1.95 Å and 2 Sr at 2.61 Å", "I": "4 Sr at 3.35 Å"}, "shortest_distances_of_other_pairs_Å": {"Cu–Cu": 2.76, "Sr–Sr": 3.45}, "lowest_mixture_of_other_formulas": [{"formula": "Sr2CuO2I2", "space_group": "I4/mmm", "share_of_atoms": 0.636, "formation_energy_eV_per_atom": -1.969, "structure_is_from": "the Materials Project"}, {"formula": "CuO", "space_group": "C2/c", "share_of_atoms": 0.364, "formation_energy_eV_per_atom": -0.771, "structure_is_from": "the Materials Project"}], "energy_above_that_mixture_meV_per_atom": 18}, "notes_on_the_results": {"notes": ["Through its 4 O and 4 I, Sr shares a face with 1 Sr, edges with 4 Sr and 4 Cu, and corners with 4 Sr and 4 Cu. Through its 4 O, Cu1 shares edges with 4 Cu, and corners with 8 Sr. Through its 4 O, Cu2 shares edges with 4 Sr and 2 Cu, and corners with 4 Cu (Cu–O–Cu 180°).", "The formation energy is relative to fcc Sr (ferromagnetic in r²SCAN, unlike the real metal; the moments lower that metal by about 8 meV per Sr atom), fcc Cu, O₂ molecules and solid I₂.", "Another structure of this formula, one from the Materials Project in space group I4/mmm too but with its atoms arranged differently, lies 444 meV per atom above the crystal.", "The magnetic order is undecided, since the lowest states are too close to rank with confidence.", "The band gap is indirect, from the zone-boundary point k = (0, 0, 1) to the zone-boundary point k = (0.5, 0.5, 0.5). Both edges of the gap belong to the majority spin. The least direct gap within one spin lies at the zone-boundary point k = (0.5, 0.5, 0.5). Here k is in the reciprocal axes of the conventional cell.", "Without a U, the gap in r²SCAN of a compound with moments on an open d shell can be several times too narrow."]}, "run_times": {"relaxation_and_ground_state": ["The learned potential PET-MAD, first guess at the structure, which DFT may not use (11 atoms): 9 s on 4 vCPUs (AMD EPYC).", "r²SCAN single point, 11 runs (11 atoms): from 11 s (147 k-points, light settings) to 37 s (147 k-points, spin-polarised, light settings) on 4 vCPUs (Intel Xeon), summing to 4.9 min.", "r²SCAN single point, 8 runs (spin-polarised): from 14 s (22 atoms, 72 k-points, light settings) to 71 s (11 atoms, 392 k-points) on 16 vCPUs, summing to 4.2 min.", "r²SCAN relaxation, 4 runs (spin-polarised): from 11 s (11 atoms, 200 k-points, 2 steps) to 1.9 min (22 atoms, 196 k-points, 5 steps) on 16 vCPUs (Intel Xeon), summing to 2.7 min.", "r²SCAN single point with band energies, 3 runs (11 atoms, spin-polarised): from 14 s (147 k-points, bands at 15 k-points) to 41 s (392 k-points, bands at 186 k-points) on 16 vCPUs (Intel Xeon), summing to 89 s.", "r²SCAN+SOC single point with band energies (11 atoms, 147 k-points, bands at 15 k-points): 43 s on 16 vCPUs (Intel Xeon).", "Together these used 2.8 vCPU-hours."]}}